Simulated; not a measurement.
{"formula": "La3RhAg2In3", "space_group": "P-62m", "property": "plasma frequency and Fermi velocity", "method": {"name": "r²SCAN", "program": "The DFT code and BoltzTraP2 26.3.1", "known_error": "In our tests on 28 metals, its plasma frequencies missed the measured ones by 13% in the median and were mostly too high, most of all in the magnets Fe and FeSn, at 1.7 and 2.6 times the measured."}, "notes": ["BoltzTraP2 interpolated the bands from 209 irreducible k-points. The sums over the Fermi surface are at 300 K, without spin–orbit coupling. The plasma frequency is Drude's, unscreened. All electrons are taken to have one mean free path λ, which isn't calculated. Correlations that make electrons heavier are left out."], "structure": {"cell": {"a": 7.632, "c": 4.484}, "sites": [["La", "3f", 0.3986, 0, 0], ["Rh", "1a", 0, 0, 0], ["Ag", "2d", "1/3", "2/3", 0.5], ["In", "3g", 0.765, 0, 0.5]], "relaxed_in": "r²SCAN", "starting_structure": "a calculated one from the Open Quantum Materials Database"}, "values": {"plasma_frequency_eV": 3.24, "rms_fermi_velocity_1e5_m_per_s": 3.52, "resistivity_times_mean_free_path_1e-16_ohm_m2": 18.3, "lowest_plasma_frequency_eV": 3.17, "highest_plasma_frequency_eV": 3.38, "resistivity_times_mean_free_path_along_best_axis_1e-16_ohm_m2": 15.0, "resistivity_times_mean_free_path_along_worst_axis_1e-16_ohm_m2": 20.6}, "ground_state": {"method": "r²SCAN", "program": "dft", "energy_above_hull_meV_per_atom": 39, "magnetic_order": "none"}, "notes_on_the_results": {"notes": ["The plasma frequency is 3.17 eV in the ab plane and 3.38 along c, with a root mean square of 3.24. On their own k-mesh, these sums have 0.81 states per eV and atom at the Fermi level.", "The resistivity times λ is 20.6 × 10⁻¹⁶ Ω m² in the ab plane and 15.0 along c, with a harmonic mean of 18.3."]}, "run_times": {"this_property": ["r²SCAN single point with band energies (9 atoms, 225 k-points, bands at 42 k-points): 27 s on 4 vCPUs (AMD EPYC).", "r²SCAN single point with band energies, 4 runs (9 atoms, 225 k-points): from 13 s (bands at 96 k-points) to 32 s (bands at 320 k-points) on 16 vCPUs (AMD EPYC), summing to 86 s.", "BoltzTraP2, band interpolation and Boltzmann transport, 3 runs (9 atoms, 6 bands): from 2 s (42 irreducible k-points) to 3 s (209 irreducible k-points) on 4 vCPUs (AMD EPYC), summing to 8 s.", "Together these used 25 vCPU-minutes."]}}